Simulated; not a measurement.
{"formula": "CrNbO4", "space_group": "P2/c", "property": "relaxed structure and formation energy", "method": {"name": "r²SCAN+U (U = 1 eV on Cr)", "program": "dft", "known_error": "On oxides and halides with a U in our tests, it missed measured formation enthalpies by 0.03 eV per atom and volumes by 1% on average. Its competing phases and elements may have used any of our builds. Put on one zero, their energies agreed within 0.13 meV per atom in nine of ten, but about one magnetic run in fifty ended in another state."}, "notes": ["A learned potential took the relaxation's first steps, and DFT finished it. No distortion of lower symmetry was looked for, except any that an order of spins or orbitals brings, so the crystal may be unstable against one.", "The hull is built from a list of measured and predicted phases of these elements, in the same method. Most of those were relaxed by a learned potential and then loosely by DFT, which in a few left the potential's cell as it was.", "The energies of the metals with a U, and of O₂, F₂ and Cl₂, each have a shift that is fitted to measured formation enthalpies.", "A label such as O1 counts that element's sites, in the structure's order.", "The formation energy is relative to Cr's fitted energy, bcc Nb and O₂'s fitted energy.", "Its gap is called direct or indirect in the zone of the magnetic cell, which is twice as large as the crystal's primitive cell and folds its bands.", "In our tests on oxides, the gap in r²SCAN with a U missed measured ones by 0.5 eV on average, and was about as often too wide as too narrow.", "r²SCAN+U can choose the wrong magnetic order, or give one to a crystal that really has none."], "structure": {"cell": {"a": 4.594, "b": 5.578, "c": 5, "beta": 91.07}, "sites": [["Cr", "2e", 0, 0.1505, 0.25], ["Nb", "2f", 0.5, 0.6783, 0.25], ["O", "4g", 0.2289, 0.1138, 0.9196], ["O", "4g", 0.2729, 0.3855, 0.4206]], "relaxed_in": "r²SCAN+U (U = 1 eV on Cr)", "before_relaxation": {"source": "a calculated one from the Alexandria database", "space_group": "P2/c", "cell": {"a": 4.667, "b": 5.677, "c": 5.08, "beta": 90.86}, "sites": [["Cr", "2e", 0, 0.151, 0.25], ["Nb", "2f", 0.5, 0.6773, 0.25], ["O", "4g", 0.2291, 0.1143, 0.9181], ["O", "4g", 0.2737, 0.3852, 0.421]]}}, "values": {"formation_energy_eV_per_atom": -2.758, "energy_above_hull_meV_per_atom": 0, "band_gap_eV": 2.24, "gap_is_direct": false, "least_direct_gap_eV": 2.42, "density_g_per_cm3": 5.42, "volume_Å3_per_atom": 10.68, "magnetic_order": "antiferromagnetic", "kind_of_order_is_decided_in_this_method": true, "net_moment_μB_per_formula_unit": 0.0, "dimensions_of_bonding": 3, "is_polar": false, "nearest_neighbours_Å": {"Nb–O": 1.91, "Cr–O": 1.99}, "neighbours": {"Cr": "6 O at 1.99 Å [CrO₆ octahedron, angles 82 to 98°]", "Nb": "6 O (2 at 1.91, 2 at 1.97 and 2 at 2.13 Å) [NbO₆ octahedron, uneven bonds, angles 77 to 105°]", "O1": "1 Nb at 1.91 Å and 2 Cr at 1.99 Å", "O2": "2 Nb at 1.97 and 2.13 Å and 1 Cr at 1.99 Å"}, "shortest_distances_of_other_pairs_Å": {"Cr–Cr": 3.01, "Nb–Nb": 3.19, "Cr–Nb": 3.49}, "lowest_mixture_of_other_formulas": [{"formula": "Nb2O5", "space_group": "C2/c", "share_of_atoms": 0.583, "formation_energy_eV_per_atom": -2.995, "structure_is_from": "the Materials Project"}, {"formula": "Cr2O3", "space_group": "R-3c", "share_of_atoms": 0.417, "formation_energy_eV_per_atom": -2.375, "structure_is_from": "the Materials Project"}], "energy_above_that_mixture_meV_per_atom": -22}, "measured": ["Measured on CrNbO4 (alloy, P42/mnm): band gap 2.39 eV (UV-vis diffuse reflectance)."], "notes_on_the_results": {"notes": ["Through its 6 O, Cr shares edges with 2 Cr, and corners with 8 Nb. Through its 6 O, Nb shares edges with 2 Nb, and corners with 8 Cr.", "Another structure of this formula, one from Alexandria in space group C2/m, lies 4 meV per atom above the crystal, which counts as a tie, and its volume is about 17% larger.", "Occupations of the d shells' natural orbitals, out of 1 for each spin, with U = 1 eV on Cr: Cr, majority 0.98 × 3, 0.30, 0.29 and minority 0.23 × 2, 0.09, 0.08 × 2."]}, "run_times": {"relaxation_and_ground_state": ["The learned potential PET-OMat, first guess at the structure, which DFT may not use (12 atoms): 7 s on 4 vCPUs (AMD EPYC).", "r²SCAN+U single point, 12 runs: from 7 s (12 atoms, 72 k-points, light settings) to 22 s (24 atoms, 36 k-points, spin-polarised, light settings) on 4 vCPUs (AMD EPYC), summing to 2.6 min.", "r²SCAN+U single point, 9 runs (spin-polarised): from 7 s (24 atoms, 45 k-points, light settings) to 25 s (24 atoms, 150 k-points) on 16 vCPUs (AMD EPYC), summing to 1.8 min.", "r²SCAN+U relaxation (12 atoms, 72 k-points, spin-polarised, 7 steps): 11 s on 16 vCPUs (AMD EPYC).", "r²SCAN+U single point with band energies, 3 runs (24 atoms, 150 k-points, spin-polarised): from 16 s (bands at 8 k-points) to 47 s (bands at 90 k-points) on 16 vCPUs (AMD EPYC), summing to 88 s.", "Together these used 66 vCPU-minutes."]}}